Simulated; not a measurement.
{"formula": "MnCrTe3", "space_group": "R-3", "property": "magnetic moments under pressure", "method": {"name": "r²SCAN+rVV10, from cells of slightly less and more volume with the shape and atoms relaxed, at 0 K", "program": "dft", "known_error": "In our tests of r²SCAN on three strongly magnetic metals, the net moment's fall with pressure was within 12% of the measured one in two of them, but three times too small in YFe₂, and in 29 crystals whose d ln m/d ln V was 1 or more, another meta-GGA found no magnetic order in half, and typically differed by a factor of two in the rest."}, "notes": ["The values leave out spin–orbit coupling.", "The remaining notes are on the crystal's structure and ground state.", "r²SCAN+rVV10 can give a metal moments that are too large, or that the real one lacks, and can choose the wrong order."], "structure": {"cell": {"a": 6.963, "c": 18.394}, "sites": [["Mn", "6c", 0, 0, 0.1556], ["Cr", "6c", 0, 0, 0.3417], ["Te", "18f", 0.0039, 0.3181, 0.2512]], "relaxed_in": "r²SCAN+rVV10", "starting_structure": "a calculated one from the Alexandria database"}, "values": {"log_moment_slope_with_log_volume": 0.61, "hydrostatic_bulk_modulus_GPa": 56.6}, "ground_state": {"method": "r²SCAN+rVV10", "program": "dft", "energy_above_hull_meV_per_atom": 31, "magnetic_order": "ferromagnetic"}, "notes_on_the_results": {"notes": ["With 2% less and more volume (steps of 0.02 in ln V), and the shape and atoms relaxed, in the same magnetic order, the pressure changes by +1.18 and −1.08 GPa, which is a bulk modulus of 56.6 GPa. Each 1% of volume changes a by 0.28% and c by 0.43%.", "The integral of the spin density's size, which is 1.75 μB per atom, changes by −1.22% when squeezed and by +1.22% when stretched, so d ln m/d ln V is 0.61. The net moment changes by +0.001 and −0.003 μB per formula unit."]}, "run_times": {"this_property": ["r²SCAN+rVV10 relaxation in a fixed cell, 5 runs (10 atoms, 7×7×7 k-mesh, spin-polarised): from 32 s (2 steps) to 52 s (3 steps) on 16 vCPUs (Intel Xeon), summing to 3.5 min."]}}